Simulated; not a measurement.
{"material": "amorphous In₂O₃ on monolayer WSe₂", "family": "amorphous insulators on monolayer channels", "design": {"channel": "WSe2", "host": "In", "guest": null, "share": 0.2, "nitrogen": 0}, "what": "one periodic stack of amorphous In₂O₃ and monolayer WSe₂, with two interfaces", "formula": "In56W12H8O88Se24", "method": "A stack is periodic, with one perfect trigonal prismatic sheet of 12 formula units between the two faces of a film of the insulator. The film was melted and quenched alone by the learned potential PET-MAD, with every mass set to 25 u, and four hydrogens on each face, which extra anions balance (two H₂O in an oxide). Restraints kept it within 21 Å, the anions apart, and each hydrogen on an anion near its face. That potential, with D3's dispersion, laid the sheet on the film and set the stack's height. Then r²SCAN+rVV10 relaxed its atoms for up to about eight steps at Γ, and r²SCAN at one other k-point lined up the sheet and the film's middle by the potentials at their atoms. The insulator's edges are medians over 6 cells of the glass alone, which PET-MAD quenched and r²SCAN relaxed. They are from PBE0 with 1/ε∞ of exact exchange, in one snapshot of PET-MAD's zero-point and 300 K vibrations. The sheet is cut from the 2H crystal, as r²SCAN+rVV10 relaxes that. Its edges are the free sheet's in HSE06, each moved as spin–orbit coupling moves r²SCAN's. The code is our DFT code, but for the crystal, the spin–orbit shifts and the glass's ε∞, which are VASP's.", "check_against_measurements": {"summary": "This method failed its check, against 20 barriers for holes by photoemission on MoS₂ and WS₂ of one or more layers. A change of insulator was 1.31 eV off (root mean square), where 0.5 was allowed and predicting no change gives 1.28. The values were 1.0 eV off, and the worst, one each of TiO₂ and ZnO, 2.5 eV. Three changes of channel on silica were 0.95 eV off, against 0.57. Six conduction edges by internal photoemission were from 0.4 eV too low to 1.4 eV too high. These figures are from before hydrogen was tethered to the anions in the melt. The channel's gap, which the barrier for electrons subtracts, is unchecked, as are the density, the permittivity and the bonds.", "properties": {}}, "caveats": ["The barriers rest on the dipoles of the film's faces, which the potential and the assumed amount of hydrogen set, and the standard errors leave that out. The potential feels no long-range field, and nothing keeps a film unpolarised. So a stack's barriers are for the film's middle, between faces whose own can differ by 2 eV. An insulator that is grown on a sheet may meet it quite differently, and its screening of the sheet's gap isn't included.", "A stack has a gap if r²SCAN gives it over 0.3 eV at its one k-point. The others are averaged in, and the mean is unsound if they are the majority.", "By our own rule, a cell is partly crystallised if its cations' strongest Bragg peak is over half a perfect crystal's. Glassy ones have 0.15 to 0.4 of it, and some lie between.", "The hybrid's gaps of these glasses can miss those of real films by about 2 eV either way. Silica's is 9.9 eV against a measured 8.9 (Afanas'ev and Stesmans, 2000).", "The quick quench leaves defects in some films, such as molecules of water, or silicon with under four anions."], "this_stack": {"electron_barrier_ev": -1.693, "hole_barrier_ev": 2.283, "r2scan_gap_at_one_k_point_ev": 0.904}, "mean_of_all_stacks": {"electron_barrier_ev": -1.745, "hole_barrier_ev": 2.335, "percent_with_a_gap": 100.0}, "partly_crystallised": false, "strongest_bragg_peak_of_the_cations": 0.321, "closest_pair_across_without_hydrogen": {"atoms": "Se–O", "angstrom": 2.85}, "hydrogens_on_no_anion": 0, "oxygens_with_two_or_more_hydrogens": 0, "quench_ps": 14.4, "structure_from_learned_potential": {"lattice_angstrom": [[11.424, 0.0, 0.0], [-5.712, 9.894, 0.0], [0.0, 0.0, 26.659]], "sites_fractional": [["W", 0.1322, 0.6581, 0.0582], ["Se", 0.8, 0.3245, 0.9944], ["Se", 0.798, 0.3245, 0.1193], ["W", 0.2978, 0.9907, 0.0564], ["Se", 0.9676, 0.659, 0.9948], ["Se", 0.9648, 0.6582, 0.1194], ["W", 0.1313, 0.1565, 0.0561], ["Se", 0.8016, 0.8257, 0.9943], ["Se", 0.7978, 0.823, 0.1187], ["W", 0.3, 0.4922, 0.0564], ["Se", 0.9649, 0.1585, 0.9946], ["Se", 0.9659, 0.1569, 0.1191], ["W", 0.4648, 0.8236, 0.0569], ["Se", 0.1319, 0.4927, 0.996], ["Se", 0.1336, 0.4904, 0.12], ["W", 0.4659, 0.3242, 0.0547], ["Se", 0.1319, 0.9907, 0.9937], ["Se", 0.1329, 0.9925, 0.1193], ["W", 0.6325, 0.6586, 0.0554], ["Se", 0.2978, 0.3242, 0.9933], ["Se", 0.2991, 0.3239, 0.1168], ["W", 0.7994, 0.9907, 0.0568], ["Se", 0.4652, 0.6586, 0.9937], ["Se", 0.4669, 0.6576, 0.1189], ["W", 0.6328, 0.1578, 0.0564], ["Se", 0.2962, 0.8221, 0.9954], ["Se", 0.2999, 0.8262, 0.1197], ["W", 0.7998, 0.4912, 0.0564], ["Se", 0.4655, 0.1555, 0.9934], ["Se", 0.4655, 0.159, 0.1179], ["W", 0.9669, 0.8259, 0.057], ["Se", 0.6345, 0.4923, 0.993], ["Se", 0.6308, 0.4909, 0.1169], ["W", 0.9653, 0.3244, 0.0576], ["Se", 0.6325, 0.9897, 0.9947], ["Se", 0.6325, 0.9912, 0.119], ["O", 0.0511, 0.0056, 0.4213], ["O", 0.5917, 0.4979, 0.4095], ["O", 0.4126, 0.4066, 0.3114], ["In", 0.976, 0.8662, 0.7193], ["O", 0.4534, 0.3393, 0.2169], ["O", 0.5422, 0.8395, 0.7078], ["O", 0.3754, 0.6023, 0.8519], ["In", 0.6493, 0.0964, 0.3271], ["In", 0.0633, 0.1861, 0.5252], ["O", 0.6298, 0.7521, 0.6011], ["In", 0.51, 0.8398, 0.4057], ["O", 0.909, 0.5334, 0.5811], ["O", 0.4239, 0.1615, 0.3004], ["In", 0.5194, 0.8222, 0.8609], ["O", 0.112, 0.4439, 0.6077], ["O", 0.2172, 0.6585, 0.5259], ["In", 0.4861, 0.6446, 0.7592], ["In", 0.9159, 0.2152, 0.8625], ["In", 0.7504, 0.9612, 0.7297], ["O", 0.6842, 0.1076, 0.7657], ["In", 0.5223, 0.3259, 0.3561], ["O", 0.7259, 0.3621, 0.6896], ["O", 0.0751, 0.1417, 0.5999], ["O", 0.3644, 0.3886, 0.5984], ["O", 0.1574, 0.2575, 0.2263], ["O", 0.8821, 0.7146, 0.4179], ["O", 0.6639, 0.8054, 0.8995], ["In", 0.5833, 0.2004, 0.4537], ["O", 0.7174, 0.5661, 0.6233], ["O", 0.6833, 0.1087, 0.4829], ["In", 0.1052, 0.425, 0.4307], ["In", 0.6386, 0.4615, 0.7415], ["O", 0.1314, 0.8594, 0.4966], ["O", 0.1898, 0.1662, 0.7989], ["O", 0.4579, 0.2852, 0.71], ["In", 0.2486, 0.2272, 0.6478], ["In", 0.1332, 0.6331, 0.3207], ["O", 0.7705, 0.5344, 0.2225], ["O", 0.6129, 0.2684, 0.5806], ["In", 0.0637, 0.1942, 0.7501], ["O", 0.1228, 0.3493, 0.332], ["O", 0.1339, 0.3899, 0.5077], ["O", 0.1599, 0.3179, 0.6888], ["O", 0.4161, 0.0784, 0.5069], ["O", 0.6812, 0.4778, 0.3148], ["In", 0.6192, 0.7592, 0.5222], ["O", 0.9258, 0.9882, 0.77], ["In", 0.4898, 0.7765, 0.2844], ["In", 0.256, 0.8682, 0.843], ["In", 0.1184, 0.3946, 0.2561], ["O", 0.7635, 0.4016, 0.7926], ["O", 0.9361, 0.5247, 0.3522], ["O", 0.7288, 0.1747, 0.8818], ["O", 0.2943, 0.6071, 0.2838], ["O", 0.4265, 0.9131, 0.8992], ["In", 0.6938, 0.6979, 0.3873], ["O", 0.6269, 0.0669, 0.6371], ["In", 0.9773, 0.2362, 0.6314], ["O", 0.8529, 0.6403, 0.7315], ["In", 0.5869, 0.5166, 0.2566], ["In", 0.3055, 0.9743, 0.3299], ["O", 0.3828, 0.013, 0.7025], ["In", 0.5096, 0.8483, 0.6297], ["In", 0.2488, 0.0471, 0.456], ["O", 0.3442, 0.1249, 0.6176], ["O", 0.4346, 0.0847, 0.8062], ["O", 0.38, 0.8113, 0.8054], ["In", 0.4248, 0.4165, 0.4623], ["In", 0.0146, 0.4699, 0.5406], ["In", 0.1977, 0.5226, 0.679], ["O", 0.2803, 0.5536, 0.7509], ["O", 0.5658, 0.5779, 0.7059], ["O", 0.0105, 0.5007, 0.7037], ["O", 0.3874, 0.8549, 0.455], ["O", 0.6379, 0.8188, 0.7957], ["O", 0.9284, 0.0431, 0.8787], ["O", 0.8915, 0.2383, 0.5622], ["O", 0.1042, 0.3796, 0.8827], ["O", 0.3257, 0.8515, 0.6102], ["O", 0.1597, 0.0517, 0.6959], ["In", 0.8895, 0.557, 0.6594], ["O", 0.6083, 0.704, 0.2469], ["In", 0.1759, 0.5162, 0.8178], ["In", 0.7918, 0.8861, 0.2648], ["O", 0.1757, 0.9553, 0.8842], ["In", 0.8479, 0.3144, 0.7365], ["O", 0.0113, 0.7858, 0.6474], ["In", 0.9543, 0.6448, 0.7967], ["O", 0.2679, 0.3793, 0.4128], ["O", 0.1527, 0.0775, 0.3249], ["O", 0.2065, 0.8941, 0.398], ["In", 0.8314, 0.5046, 0.4174], ["O", 0.8889, 0.1685, 0.701], ["In", 0.0211, 0.8644, 0.3596], ["In", 0.7244, 0.48, 0.5494], ["O", 0.2508, 0.2059, 0.5019], ["O", 0.0276, 0.5078, 0.2562], ["O", 0.9969, 0.3142, 0.7924], ["O", 0.4358, 0.5905, 0.5015], ["O", 0.9441, 0.9766, 0.2158], ["O", 0.4164, 0.221, 0.4221], ["O", 0.7377, 0.3911, 0.4788], ["In", 0.804, 0.0476, 0.4476], ["O", 0.5144, 0.6955, 0.3566], ["O", 0.4476, 0.908, 0.3333], ["O", 0.5721, 0.5358, 0.8044], ["In", 0.1782, 0.7267, 0.4499], ["O", 0.8371, 0.8893, 0.6753], ["In", 0.6357, 0.2102, 0.824], ["In", 0.8346, 0.4565, 0.283], ["In", 0.6794, 0.1251, 0.5611], ["In", 0.9443, 0.8482, 0.4823], ["O", 0.7967, 0.7208, 0.5338], ["O", 0.9808, 0.2186, 0.4246], ["In", 0.3581, 0.8739, 0.5332], ["O", 0.1036, 0.6415, 0.8372], ["O", 0.6603, 0.9633, 0.2699], ["In", 0.287, 0.2234, 0.2706], ["In", 0.5239, 0.5541, 0.6326], ["O", 0.1264, 0.8069, 0.304], ["In", 0.2942, 0.5317, 0.5596], ["In", 0.48, 0.9542, 0.7511], ["O", 0.1117, 0.8654, 0.7767], ["O", 0.5355, 0.4206, 0.5224], ["In", 0.2227, 0.9274, 0.6476], ["In", 0.4131, 0.2335, 0.5524], ["In", 0.1091, 0.1865, 0.3777], ["O", 0.8962, 0.7533, 0.844], ["In", 0.7031, 0.7062, 0.8433], ["O", 0.5525, 0.8987, 0.55], ["In", 0.3284, 0.5083, 0.3494], ["In", 0.0462, 0.9715, 0.8356], ["O", 0.6975, 0.9996, 0.3809], ["O", 0.8978, 0.9996, 0.5061], ["In", 0.3137, 0.1209, 0.7544], ["O", 0.0081, 0.5297, 0.459], ["O", 0.2228, 0.6103, 0.3889], ["O", 0.832, 0.8192, 0.3312], ["O", 0.6711, 0.8162, 0.4467], ["O", 0.76, 0.247, 0.2732], ["In", 0.8295, 0.7817, 0.612], ["O", 0.6506, 0.2435, 0.3772], ["In", 0.5454, 0.1952, 0.6575], ["O", 0.3737, 0.6277, 0.633], ["H", 0.0063, 0.0716, 0.2235], ["H", 0.8362, 0.603, 0.2007], ["H", 0.7416, 0.2067, 0.2403], ["H", 0.4112, 0.356, 0.1884], ["H", 0.1149, 0.424, 0.9146], ["H", 0.3936, 0.5356, 0.8663], ["H", 0.4854, 0.0055, 0.9093], ["H", 0.8381, 0.968, 0.8878]]}, "structure_after_r2scan": {"lattice_angstrom": [[11.424, 0.0, 0.0], [-5.712, 9.894, 0.0], [0.0, 0.0, 26.659]], "sites_fractional": [["W", 0.1165, 0.7027, 0.0575], ["Se", 0.7842, 0.3697, 0.9933], ["Se", 0.7836, 0.3682, 0.1188], ["W", 0.2822, 0.0355, 0.0564], ["Se", 0.9514, 0.7042, 0.9942], ["Se", 0.9497, 0.7026, 0.1198], ["W", 0.1172, 0.2019, 0.0559], ["Se", 0.7858, 0.8697, 0.9945], ["Se", 0.7835, 0.8692, 0.1198], ["W", 0.285, 0.5367, 0.0561], ["Se", 0.949, 0.2011, 0.9938], ["Se", 0.9509, 0.202, 0.1189], ["W", 0.449, 0.8687, 0.0569], ["Se", 0.1173, 0.5375, 0.9945], ["Se", 0.1174, 0.5343, 0.1193], ["W", 0.4517, 0.3692, 0.0551], ["Se", 0.1165, 0.0348, 0.9931], ["Se", 0.1183, 0.0382, 0.1198], ["W", 0.6179, 0.704, 0.0563], ["Se", 0.2842, 0.3694, 0.993], ["Se", 0.2847, 0.3691, 0.1171], ["W", 0.7834, 0.035, 0.0567], ["Se", 0.4514, 0.7042, 0.9937], ["Se", 0.4506, 0.7024, 0.1194], ["W", 0.6177, 0.2023, 0.0558], ["Se", 0.2809, 0.8682, 0.9948], ["Se", 0.2832, 0.87, 0.1199], ["W", 0.7843, 0.536, 0.0564], ["Se", 0.45, 0.2005, 0.9928], ["Se", 0.4511, 0.2021, 0.1178], ["W", 0.9516, 0.8708, 0.0574], ["Se", 0.6191, 0.5381, 0.9931], ["Se", 0.6167, 0.5362, 0.1182], ["W", 0.95, 0.3684, 0.0563], ["Se", 0.6165, 0.0341, 0.9942], ["Se", 0.617, 0.0362, 0.1193], ["O", 0.071, 0.9836, 0.4153], ["O", 0.5559, 0.4715, 0.4104], ["O", 0.4275, 0.3996, 0.3105], ["In", 0.9794, 0.8501, 0.7197], ["O", 0.4399, 0.3462, 0.2173], ["O", 0.5465, 0.8273, 0.7077], ["O", 0.3738, 0.5873, 0.8547], ["In", 0.6654, 0.1248, 0.3246], ["In", 0.0835, 0.1669, 0.5271], ["O", 0.6305, 0.7419, 0.5996], ["In", 0.4972, 0.8239, 0.4017], ["O", 0.9079, 0.5134, 0.5802], ["O", 0.5035, 0.1519, 0.3052], ["In", 0.5192, 0.8042, 0.8606], ["O", 0.1127, 0.4265, 0.6091], ["O", 0.2062, 0.6336, 0.5282], ["In", 0.4898, 0.632, 0.7561], ["In", 0.9206, 0.2052, 0.8657], ["In", 0.7543, 0.9473, 0.7307], ["O", 0.6881, 0.0956, 0.7667], ["In", 0.5321, 0.3209, 0.355], ["O", 0.7226, 0.3461, 0.6902], ["O", 0.0845, 0.1213, 0.6011], ["O", 0.3545, 0.3768, 0.5981], ["O", 0.1464, 0.2852, 0.214], ["O", 0.863, 0.6893, 0.4239], ["O", 0.6663, 0.7882, 0.8978], ["In", 0.6023, 0.1745, 0.4455], ["O", 0.7208, 0.5549, 0.6219], ["O", 0.7278, 0.1315, 0.4868], ["In", 0.0965, 0.3894, 0.4302], ["In", 0.6345, 0.444, 0.738], ["O", 0.1354, 0.8415, 0.4974], ["O", 0.1932, 0.1529, 0.7996], ["O", 0.4471, 0.2638, 0.7073], ["In", 0.2648, 0.2188, 0.6504], ["In", 0.1805, 0.6732, 0.3232], ["O", 0.7658, 0.5175, 0.2268], ["O", 0.617, 0.256, 0.5815], ["In", 0.0662, 0.1808, 0.7519], ["O", 0.1485, 0.3168, 0.3186], ["O", 0.1354, 0.3632, 0.5068], ["O", 0.1619, 0.3004, 0.6894], ["O", 0.4308, 0.0616, 0.5034], ["O", 0.6968, 0.5116, 0.3226], ["In", 0.6242, 0.756, 0.5198], ["O", 0.9297, 0.9726, 0.7703], ["In", 0.495, 0.7681, 0.2845], ["In", 0.2523, 0.847, 0.8417], ["In", 0.1143, 0.4124, 0.255], ["O", 0.7692, 0.3899, 0.7928], ["O", 0.9696, 0.5901, 0.3571], ["O", 0.7335, 0.1673, 0.8835], ["O", 0.3038, 0.5904, 0.2828], ["O", 0.4141, 0.8813, 0.8984], ["In", 0.6876, 0.6689, 0.3841], ["O", 0.6272, 0.0521, 0.6379], ["In", 0.9871, 0.2166, 0.6333], ["O", 0.8549, 0.6259, 0.7299], ["In", 0.5909, 0.5168, 0.2573], ["In", 0.3231, 0.9918, 0.3336], ["O", 0.3841, 0.9956, 0.7013], ["In", 0.5125, 0.8356, 0.6296], ["In", 0.2605, 0.0167, 0.4522], ["O", 0.3474, 0.1099, 0.6143], ["O", 0.4398, 0.0721, 0.8055], ["O", 0.3815, 0.7945, 0.8038], ["In", 0.4146, 0.4113, 0.4683], ["In", 0.0068, 0.4363, 0.5422], ["In", 0.1988, 0.5058, 0.6801], ["O", 0.2824, 0.5363, 0.7514], ["O", 0.5584, 0.5552, 0.7021], ["O", 0.0094, 0.4834, 0.7035], ["O", 0.3803, 0.8196, 0.4579], ["O", 0.6401, 0.8031, 0.7947], ["O", 0.9324, 0.0315, 0.8786], ["O", 0.8951, 0.2202, 0.5672], ["O", 0.104, 0.3748, 0.8862], ["O", 0.3288, 0.8389, 0.6095], ["O", 0.1604, 0.0346, 0.6939], ["In", 0.8909, 0.5421, 0.6582], ["O", 0.6261, 0.7122, 0.2484], ["In", 0.1791, 0.501, 0.8185], ["In", 0.8042, 0.8914, 0.2717], ["O", 0.1746, 0.936, 0.8845], ["In", 0.8482, 0.2979, 0.7366], ["O", 0.0127, 0.7699, 0.6465], ["In", 0.9418, 0.6109, 0.7962], ["O", 0.2616, 0.3526, 0.4122], ["O", 0.2247, 0.1109, 0.3226], ["O", 0.2011, 0.8463, 0.3974], ["In", 0.8349, 0.4861, 0.4188], ["O", 0.8915, 0.1527, 0.7023], ["In", 0.0134, 0.8091, 0.3616], ["In", 0.7243, 0.4664, 0.5485], ["O", 0.2682, 0.1897, 0.4957], ["O", 0.0466, 0.5414, 0.2645], ["O", 0.9996, 0.2997, 0.794], ["O", 0.4354, 0.587, 0.5036], ["O", 0.9769, 0.0034, 0.2339], ["O", 0.4241, 0.1438, 0.404], ["O", 0.7194, 0.3756, 0.4785], ["In", 0.8027, 0.0354, 0.4439], ["O", 0.518, 0.6831, 0.356], ["O", 0.3962, 0.8426, 0.3324], ["O", 0.5764, 0.522, 0.8006], ["In", 0.1722, 0.6916, 0.4516], ["O", 0.8387, 0.8738, 0.676], ["In", 0.6386, 0.197, 0.8254], ["In", 0.8555, 0.487, 0.2927], ["In", 0.6842, 0.1141, 0.5627], ["In", 0.9515, 0.8369, 0.4812], ["O", 0.8003, 0.72, 0.5335], ["O", 0.9671, 0.1912, 0.4061], ["In", 0.3562, 0.8542, 0.533], ["O", 0.1021, 0.6251, 0.8342], ["O", 0.6698, 0.9632, 0.2852], ["In", 0.2601, 0.247, 0.2654], ["In", 0.5251, 0.5411, 0.6278], ["O", 0.1452, 0.8309, 0.3008], ["In", 0.2919, 0.52, 0.562], ["In", 0.4837, 0.9418, 0.7514], ["O", 0.1287, 0.8672, 0.7761], ["O", 0.5304, 0.4152, 0.5283], ["In", 0.2236, 0.9143, 0.646], ["In", 0.4254, 0.2132, 0.5482], ["In", 0.1197, 0.1614, 0.3744], ["O", 0.8985, 0.7368, 0.839], ["In", 0.7049, 0.6903, 0.8415], ["O", 0.5582, 0.8927, 0.5485], ["In", 0.332, 0.4911, 0.3496], ["In", 0.048, 0.9569, 0.8359], ["O", 0.6434, 0.0305, 0.3943], ["O", 0.9162, 0.9972, 0.4988], ["In", 0.3062, 0.0927, 0.7549], ["O", 0.0005, 0.4924, 0.4599], ["O", 0.2155, 0.5735, 0.3886], ["O", 0.842, 0.8218, 0.3382], ["O", 0.6711, 0.8166, 0.4421], ["O", 0.8109, 0.281, 0.2766], ["In", 0.8308, 0.7704, 0.6119], ["O", 0.7101, 0.3021, 0.3772], ["In", 0.5438, 0.177, 0.6575], ["O", 0.3748, 0.6176, 0.6343], ["H", 0.9925, 0.0922, 0.224], ["H", 0.8222, 0.5764, 0.2003], ["H", 0.7777, 0.2596, 0.2425], ["H", 0.4153, 0.3642, 0.1847], ["H", 0.1048, 0.4269, 0.915], ["H", 0.3841, 0.5237, 0.8754], ["H", 0.4655, 0.9696, 0.9133], ["H", 0.8418, 0.956, 0.8871]]}, "definitions": "The barrier for holes is the channel's valence edge less the insulator's, and that for electrons is the insulator's conduction edge less the channel's. By our own rule, the glass's valence edge passes over one filled level for every 20 anions, which in oxides usually puts it 0.2 to 0.7 eV under the highest, and with nitrogen can put it further. Its conduction edge passes over up to as many empty levels that are spread over fewer than ten atoms.", "run_times": ["r²SCAN and HSE06 on the channel in our DFT code, 2 runs (3 to 12 atoms): 24 to 45 s each on 16 vCPUs (AMD EPYC, Intel Xeon).", "melt, quench and vibrations of the glass with PET-MAD, 6 runs (115 atoms): 1,498 to 3,510 s each on 4 vCPUs (AMD EPYC, Intel Xeon).", "r²SCAN relaxation of the glass in our DFT code, 6 runs (115 atoms): 99 to 531 s each on 16 vCPUs (AMD EPYC, Intel Xeon).", "levels of the glass in our DFT code, once with HSE06 and twice with dielectric-dependent PBE0, 6 runs (115 atoms): 359 to 813 s each on 16 vCPUs (AMD EPYC, Intel Xeon).", "melt and quench of the film with PET-MAD, 16 runs (152 atoms): 2,346 to 2,869 s each on 4 vCPUs (AMD EPYC).", "relaxation of the sheet on the film with PET-MAD and D3, 16 runs (188 atoms): 472 to 1,259 s each on 4 vCPUs (AMD EPYC).", "r²SCAN+rVV10 relaxation of the stack in our DFT code, 16 runs (188 atoms): 84 to 374 s each on 16 vCPUs (AMD EPYC, Intel Xeon)."]}